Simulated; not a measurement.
{"title": "Selective deposition: a molecule's loss from a full layer of EtI [iodoethane] on amorphous HfO₂ with 6.7 OH per nm², by heat", "notation": "A star marks what is bound to the surface. Where an atom or a bond is called the face's, it may be the layer's.", "scope": "Only a few sorts of loss were searched, and “the by-product” is whatever leaves the layer. The molecule's going back as it came isn't among them. A step that takes a proton of the face's was tried only for a molecule with one nearby. No other isomer of what leaves was searched.", "series": [{"series": "Selective deposition: a molecule's loss from a layer of EtI [iodoethane] on each surface, by heat", "what_changes": "the surface"}, {"series": "Selective deposition: a molecule's loss from a layer of each inhibitor on amorphous HfO₂ with 6.7 OH per nm², by heat", "what_changes": "the inhibitor"}], "method": {"slab": "The slab was cut from a glass that the learned potential PET-MAD-S 1.6 quenched from the melt, and that r²SCAN+rVV10 relaxed to zero stress. Its lower part is held, and carries three split water molecules. That potential placed the water, and annealed the slab, and r²SCAN+rVV10 then chose among several forms. It carries a layer of C₂H₅ and I from EtI, held by C–O bonds (EtI → C₂H₅* + I*), with 2 in the cell, or 1.7 per nm². Learned potentials proposed that packing, and it's full by our own criterion. For each sort of loss up to three molecules were tried, from the half that the potential finds better held (or the nearest pairs, for a disulfide), and the easiest is given. A weaker one may go sooner, and the last ones later. For this record DFT relaxed all but the 49 held atoms of the slab's 121 (Hf₂₈C₄H₂₄O₆₃I₂), in a periodic cell of 11.05 by 10.82 Å at 92° (1.19 nm²) that is 30 Å high.", "dft": "Plane-wave PAW DFT, with a cutoff of 540 eV (around which the plane waves fade out), the Γ point alone, Gaussian smearing of 0.01 eV and a dipole correction. Each gas is one molecule in a box, at the same cutoff. Structures were converged on r²SCAN+rVV10's own forces, to 0.03 eV/Å unless a doubt says otherwise, by our optimiser, in which a learned potential only chooses the next point. Each energy is then a single point with a search for lower electronic states, magnetic ones included. The values in HSE06-D3(BJ), optB88-vdW, rev-vdW-DF2 and ωB97M-V are such single points on r²SCAN+rVV10's structures, and not those methods' own minima or saddles.", "search_for_reactions": "The sorts of reaction were chosen by rule, from the molecule's groups and the face's sites. Each was searched with the potential PET-MAD (PET-MAD-S 1.6, learned from r²SCAN without spin), with D3(BJ) added, from many conformers at a few sites of each kind, by climbing from half-made bonds and by driving them. DFT followed the likeliest paths of the likeliest sorts, going by their tops and by how firmly their products are held. A product is its own path's, and a lower one may lie at another site. A saddle has a negative curvature in DFT, and was followed down on both sides. No barrier was searched for between the layer and a path's own start. A lower path, or another reaction altogether, may exist.", "warnings": "The optimiser's points go through the program's interface for dynamics, which can warn of a trajectory's energy whenever the search jumps to an unrelated structure. A real change of electronic state at a given structure shows against its single point, and is then listed as a doubt.", "states": "All of these are r²SCAN+rVV10's, unless a key names another method. An atom's number is its place in the cell, and a bonded neighbour is any atom within about 1.3 times the sum of the covalent radii, which at a saddle can be a mere contact. Energies count from the surface before the step, with any arriving gas far away. An imaginary wavenumber is from DFT's curvature along a direction that the optimiser's model gave, so its size is a lower limit. A slab's gap and edges are those of the whole thin slab at its k-points, surface states and underside included, so they aren't the material's own. Where a molecule has no bound empty level, its LUMO is a state of its box. The dipole is the whole cell's, and is positive where its positive end is on top. Lists of vibrations hold the other atoms still, and so can give a smaller imaginary one. Positions are those of the molecule and the atoms that hold it, with the vacuum along +z."}, "known_errors": ["This method's transition states missed our check against measurements: r²SCAN+rVV10 put 18 of 19, mostly of small molecules on silicon and metals, lower against the gas than experiments do, and was off by 0.38 eV on average (76% of their mean size, or 3.7 decades in a rate at 250 °C), and rev-vdW-DF2 by 0.30 eV (59%). A second check judged r²SCAN+rVV10's mean errors by pass marks that we fixed beforehand. Its measurements are mostly of small molecules, and its desorptions mostly of weakly bound ones, near 200 K. The 55 free-energy barriers to desorption from metals were 22% off, mostly too high, which passes, but is no better than guessing one value for all (rev-vdW-DF2 was 30% off, mostly too low, and misses). Without Au and Ag r²SCAN+rVV10's error is 32%, which would miss. The 31 on bare oxides and graphite were 18% off, which passes (rev-vdW-DF2 was 29% off, and misses). The 20 prefactors of desorption were 1.5 decades off, mostly too high, which only just passes, but is no better than guessing one value for all. The 16 free-energy barriers to a first reaction on metals were 26% off, mostly too low, which misses (rev-vdW-DF2 was 26% off, mostly too low, and misses). The 14 free-energy barriers to a layer's decomposition on metals were 51% off, mostly too high, which misses, and is no better than guessing one value for all (rev-vdW-DF2 was 50% off, and misses). The worst was four times too high, in a perfect layer that left its fragments no free site, and 3 more layers gave no value. The 10 chances that a precursor reacts at a collision were 4.2 decades off, too high in 8, which misses, and is no better than guessing one value for all (rev-vdW-DF2 was 4.0 decades off, too high in 8, and misses). About half of those references are our estimates from the dose that saturates a face, whereas the calculation is for its best site. The 12 chances that H₂ or CH₄ reacts at a collision with a metal were 1.6 decades off, too high in 12, which passes (rev-vdW-DF2 was 1.0 decades off, too high in 10, and passes). The 43 full layers' densities were 27% off, which misses. On metals the outcome was right for 42 of 43 molecules that react on heating, and 18 of 27 that leave whole, which misses. Another 5 of its slowest cases hadn't ended. No rate was checked for a precursor of Mo, Ru or Hf, on a native oxide, or for any precursor on a layer.", "Outside the rates, energies are electronic ones, extrapolated to no smearing, with no zero-point, thermal or entropy terms and no spin–orbit coupling. They hold for this slab and coverage, and the slab's size wasn't varied for this case.", "The layer is one small, perfect patch, and its neighbours' rearranging adds noise to every energy. A molecule beside a gap, a step or an earlier loss may go much sooner. One that has made further bonds to the face or to its neighbours, which this layer leaves out, may go much later.", "These are calculated steps on ideal slabs, and no forecast of whether or where a film grows, even where the methods agree. A rule that we built on such steps called 22 of 50 published cases of selective deposition rightly (44%), where always saying “no selectivity” gets 25."], "doubts": ["This is one patch of 1.2 nm² of one glass, whose sites differ from each other and from other patches'."], "reactions": [{"sort": "loss of an alkene", "equation": "C₂H₅* → C₂H₄ + H*", "reacting_bonds": {"where_the_path's_search_began": "with a hydrogen going to an OH bonded to one Hf, for the first molecule that was tried", "bonds_to_form": ["H108–O103"], "bonds_to_break": ["O100–C107", "C106–H108"]}, "outcome": "One saddle was found on the path.", "values": [{"quantity": "energy of the highest saddle, from the surface before it", "eV": {"r²SCAN+rVV10": 2.03, "HSE06-D3(BJ)": 2.23, "optB88-vdW": 1.9, "rev-vdW-DF2": 1.92, "ωB97M-V": 2.29}, "agreement": "The slab's 5 methods with dispersion agree on the sign, and span 0.39 eV, or 19% of r²SCAN+rVV10's value."}, {"quantity": "reaction energy with all the products on the surface, from the surface before it", "eV": {"r²SCAN+rVV10": 1.09, "HSE06-D3(BJ)": 1.12, "optB88-vdW": 0.97, "rev-vdW-DF2": 1.02, "ωB97M-V": 1.01}, "agreement": "The slab's 5 methods with dispersion agree on the sign, and span 0.15 eV, or 14% of r²SCAN+rVV10's value."}, {"quantity": "reaction energy with the by-product in the gas, from the surface before it", "eV": {"r²SCAN+rVV10": 1.58, "HSE06-D3(BJ)": 1.66, "optB88-vdW": 1.5, "rev-vdW-DF2": 1.45, "ωB97M-V": 1.51}, "agreement": "The slab's 5 methods with dispersion agree on the sign, and span 0.21 eV, or 13% of r²SCAN+rVV10's value."}, {"quantity": "desorption energy of the by-product, which includes the surface's relaxation afterwards, with no barrier searched for", "eV": {"r²SCAN+rVV10": 0.5, "HSE06-D3(BJ)": 0.55, "optB88-vdW": 0.53, "rev-vdW-DF2": 0.44, "ωB97M-V": 0.5}, "agreement": "The slab's 5 methods with dispersion agree on the sign, and span 0.11 eV, or 22% of r²SCAN+rVV10's value."}], "states": [{"state": "the path's start", "is": "a minimum", "energy_eV": 0.0, "lengths_Å": {"H108–O103": 3.14, "O100–C107": 1.44, "C106–H108": 1.09}}, {"state": "the saddle", "is": "a saddle", "energy_eV": 2.03, "lengths_Å": {"H108–O103": 1.34, "O100–C107": 2.17, "C106–H108": 1.29}, "angles_deg": {"C106–H108–O103": 173}, "imaginary_wavenumber_per_cm": 810, "bonded_neighbours_Å": {"O100": "H101 0.97, Hf71 2.05", "O103": "H104 0.97, Hf55 2.14", "C106": "H109 1.09, H110 1.09, H108 1.29, C107 1.39", "C107": "H111 1.08, H112 1.08, C106 1.39", "H108": "C106 1.29"}, "bader_charges_e": {"O100": -1.21, "O103": -1.23, "C106": -0.15, "C107": 0.07, "H108": 0.41}, "gap_eV": {"r²SCAN+rVV10": 2.9, "HSE06-D3(BJ)": 3.65}, "dipole_e_Å": 0.03}, {"state": "the path's end", "is": "a minimum", "energy_eV": 1.09, "lengths_Å": {"H108–O103": 0.98, "O100–C107": 3.4, "C106–H108": 2.2}, "bonded_neighbours_Å": {"O100": "H101 0.96, Hf71 2.01", "O103": "H104 0.98, H108 0.98, Hf55 2.28", "C106": "H110 1.08, H109 1.09, C107 1.33", "C107": "H111 1.08, H112 1.09, C106 1.33", "H108": "O103 0.98"}, "bader_charges_e": {"O100": -1.27, "O103": -1.26, "C106": -0.07, "C107": -0.08, "H108": 0.62}, "gap_eV": {"r²SCAN+rVV10": 3.65, "HSE06-D3(BJ)": 4.46}, "dipole_e_Å": 0.01}, {"state": "the surface after the step", "is": "a minimum", "lengths_Å": {"H108–O103": 0.97}, "bonded_neighbours_Å": {"O100": "H101 0.96, Hf71 2.00", "O103": "H108 0.97, H104 0.98, Hf55 2.33", "H108": "O103 0.97"}, "bader_charges_e": {"O100": -1.27, "O103": -1.23, "H108": 0.62}, "gap_eV": {"r²SCAN+rVV10": 3.54, "HSE06-D3(BJ)": 4.32}, "band_edges_from_the_vacuum_eV": {"r²SCAN+rVV10": {"highest_filled": -5.93, "lowest_empty": -2.39}, "HSE06-D3(BJ)": {"highest_filled": -6.31, "lowest_empty": -1.98}}, "dipole_e_Å": -0.1}, {"state": "the leaving gas", "is": "a molecule of C₂H₄", "bonded_neighbours_Å": {"C106": "H109 1.08, H110 1.08, C107 1.32", "C107": "H112 1.08, H111 1.08, C106 1.32"}, "bader_charges_e": {"C106": -0.03, "C107": -0.03}, "homo_lumo_gap_eV": {"r²SCAN+rVV10": 6.24, "HSE06-D3(BJ)": 7.1}}], "vibrations_at_its_top": {"method": "r²SCAN+rVV10, harmonic, with imaginary wavenumbers written as negative", "moving_atoms": "C2H7O2", "zero_point_energy_less_the_reactants_eV": -0.13, "wavenumbers_per_cm": [3663, 3589, 3243, 3159, 3145, 3062, 1556, 1457, 1440, 1321, 1277, 1221, 1108, 1033, 933, 907, 846, 820, 777, 696, 557, 530, 517, 414, 342, 306, 275, 195, 130, 125, 107, 55, -816]}, "positions_Å": {"the saddle": "Hf55 4.20 4.88 17.07; Hf71 7.50 6.64 15.37; O100 7.30 7.31 17.30; H101 6.46 7.10 17.75; O103 5.39 5.89 18.54; H104 4.88 5.92 19.36; C106 7.79 5.42 19.50; C107 8.56 6.29 18.74; H108 6.61 5.58 18.98; H109 7.57 5.72 20.52; H110 7.94 4.36 19.33; H111 8.78 7.29 19.08; H112 9.15 5.94 17.91", "the surface after the step": "Hf55 4.19 4.82 17.01; Hf71 7.43 6.71 15.37; O100 6.77 7.75 16.95; H101 6.26 7.35 17.66; O103 5.73 5.62 18.57; H104 5.34 5.41 19.44; H108 6.60 5.20 18.51"}}], "rates": {"about": "Rates are by transition-state theory, from each named method's energies on r²SCAN+rVV10's structures, with a value for each temperature. The spread is the range of the methods' logarithms. rev-vdW-DF2 and optB88-vdW are close kin, so their agreement shows little. Gases are ideal, with their translation, rigid rotation, symmetry number and spin. Calculated vibrations are r²SCAN+rVV10's harmonic ones, of the whole molecule and of the surface's light atoms that it engages. A small imaginary one counts as real, and any under 50 cm⁻¹ is raised to that. Every site is taken to cover 0.2 nm², to match the calculated one, to ignore its neighbours and to trap each molecule that strikes it while it's empty. Desorption follows from that by detailed balance. “At once” marks a constant over kT/h, about 10¹³ s⁻¹, where this theory fails and no spread is given. A reaction's rate is how fast an unreacted site is converted for good, if that were its only reaction. A layer's group that leaves as a molecule counts as lost only once it's in the gas. Tunnelling, other conformers and a weakly bound molecule's free gliding are left out, so the spread isn't the whole error. These are single steps on an ideal face, and not rates of growth.", "celsius": [150, 250, 350, 450], "reactions": [{"equation": "C₂H₅* → C₂H₄ + H*", "vibrations": "calculated", "over_its_transition_state": {"log10_prefactor_per_second_at_250_C": 13.1, "arrhenius_activation_energy_eV_at_250_C": {"r²SCAN+rVV10": 1.94, "rev-vdW-DF2": 1.83, "optB88-vdW": 1.81, "HSE06-D3(BJ)": 2.14, "ωB97M-V": 2.2}, "log10_rate_constant_per_second": {"r²SCAN+rVV10": [-10.1, -5.7, -2.7, -0.5], "rev-vdW-DF2": [-8.7, -4.6, -1.7, 0.3], "optB88-vdW": [-8.5, -4.4, -1.6, 0.4], "HSE06-D3(BJ)": [-12.4, -7.6, -4.2, -1.8], "ωB97M-V": [-13.2, -8.2, -4.7, -2.3], "spread": [4.7, 3.8, 3.1, 2.7]}}, "log10_reverse_rate_constant_per_second": {"r²SCAN+rVV10": [0.9, 2.8, 4.1, 5.0], "rev-vdW-DF2": [1.5, 3.3, 4.5, 5.4], "optB88-vdW": [1.1, 3.0, 4.2, 5.1], "HSE06-D3(BJ)": [-1.0, 1.3, 2.8, 3.9], "ωB97M-V": [-3.1, -0.4, 1.4, 2.7], "spread": [4.6, 3.7, 3.1, 2.7]}, "desorption_of_its_by_product": {"log10_prefactor_per_second_at_250_C": 15.1, "arrhenius_activation_energy_eV_at_250_C": {"r²SCAN+rVV10": 0.4, "rev-vdW-DF2": 0.33, "optB88-vdW": 0.43, "HSE06-D3(BJ)": 0.45, "ωB97M-V": 0.4}, "log10_rate_constant_per_second": {"r²SCAN+rVV10": [10.4, 11.3, 11.9, 12.3], "rev-vdW-DF2": [11.1, 11.9, 12.4, 12.7], "optB88-vdW": [10.0, 11.0, 11.6, 12.1], "HSE06-D3(BJ)": [9.8, 10.8, 11.5, 12.0], "ωB97M-V": [10.3, 11.2, 11.8, 12.3], "spread": [1.3, 1.1, 0.9, 0.7]}}, "log10_rate_per_site_per_second": {"r²SCAN+rVV10": [-10.1, -5.7, -2.7, -0.5], "rev-vdW-DF2": [-8.7, -4.6, -1.7, 0.3], "optB88-vdW": [-8.5, -4.4, -1.6, 0.4], "HSE06-D3(BJ)": [-12.4, -7.6, -4.2, -1.8], "ωB97M-V": [-13.2, -8.2, -4.7, -2.3], "spread": [4.7, 3.8, 3.1, 2.7]}}]}, "run_times": ["r²SCAN+rVV10 relaxation, with the learned potential PET-MAD choosing the steps, 2 runs (115 to 121 atoms): 79 to 107 s each on 16 vCPUs (Intel Xeon).", "r²SCAN+rVV10 single point, with a search for lower electronic states, 5 runs (115 to 121 atoms): 109 to 189 s each on 16 vCPUs (AMD EPYC).", "search for the step's paths with the learned potential PET-MAD and D3(BJ) (121 atoms): 945 s on 32 vCPUs (AMD EPYC).", "r²SCAN+rVV10 search for saddles and their ends in the DFT code, with the learned potential PET-MAD choosing the steps (121 atoms): 3,572 s on 16 vCPUs (Intel Xeon).", "r²SCAN+rVV10 relaxation of a molecule in the DFT code, with the learned potential PET-MAD choosing the steps (6 atoms): 20 s on 8 vCPUs (AMD EPYC).", "r²SCAN+rVV10 single point of a molecule in the DFT code, with a search for lower electronic states (6 atoms): 25 s on 8 vCPUs (AMD EPYC).", "rev-vdW-DF2 single point of a molecule in the DFT code, with a search for lower electronic states (6 atoms): 16 s on 8 vCPUs (AMD EPYC).", "optB88-vdW single point of a molecule in the DFT code, with a search for lower electronic states (6 atoms): 16 s on 8 vCPUs (AMD EPYC).", "HSE06-D3(BJ) single point of a molecule in the DFT code, with a search for lower electronic states (6 atoms): 16 s on 8 vCPUs (AMD EPYC).", "ωB97M-V single point of a molecule in the DFT code, with a search for lower electronic states (6 atoms): 41 s on 8 vCPUs (AMD EPYC).", "rev-vdW-DF2 single point, with a search for lower electronic states (121 atoms): 52 s on 16 vCPUs (AMD EPYC).", "optB88-vdW single point, with a search for lower electronic states (121 atoms): 70 s on 16 vCPUs (AMD EPYC).", "HSE06-D3(BJ) single point, with a search for lower electronic states (121 atoms): 682 s on 16 vCPUs (AMD EPYC).", "ωB97M-V single point, with a search for lower electronic states (121 atoms): 1,675 s on 16 vCPUs (AMD EPYC).", "rev-vdW-DF2 single points on 3 structures in the DFT code, with a search for lower electronic states (121 atoms): 159 s on 16 vCPUs (AMD EPYC).", "optB88-vdW single points on 3 structures in the DFT code, with a search for lower electronic states (121 atoms): 650 s on 16 vCPUs (Intel Xeon).", "HSE06-D3(BJ) single points on 3 structures in the DFT code, with a search for lower electronic states (121 atoms): 1,339 s on 16 vCPUs (AMD EPYC).", "ωB97M-V single points on 3 structures in the DFT code, with a search for lower electronic states (121 atoms): 4,199 s on 16 vCPUs (AMD EPYC).", "r²SCAN+rVV10 force constants by finite differences in the DFT code, 4 runs (115 to 121 atoms): 776 to 3,001 s each on 16 vCPUs (AMD EPYC, Intel Xeon).", "r²SCAN+rVV10 force constants by finite differences in the DFT code (6 atoms): 140 s on 8 vCPUs (AMD EPYC)."]}